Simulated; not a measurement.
{"formula": "Na3PS4", "space_group": "P-42_1c", "property": "the optical frequencies, with the atoms that move in each", "method": {"name": "lattice dynamics at Γ, starting from the crystal as relaxed in r²SCAN", "program": "our DFT code", "run_in": "r²SCAN", "as_run": ["Our DFT code calculated the vibrations at Γ by perturbation theory in r²SCAN, for the relaxed crystal."], "in_general": "The harmonic frequencies at the zone centre of the primitive cell are calculated in the ground state's own method and magnetic order, for a metal or an insulator. They leave out the longitudinal shift, anharmonicity and the rest of the zone, so they can't show that a crystal is stable. Against 15 or more crystals' measurements, r²SCAN's and HSE06's highest frequency was typically 2 or 3% off, more if soft. Our DFT code gives the force constants, or VASP the forces on displaced atoms, from which our own scripts take them. The scripts impose the crystal's symmetry and the acoustic sum rule, and find the modes."}, "notes": ["Our DFT code calculated the vibrations at Γ by perturbation theory in r²SCAN, for the relaxed crystal."], "values": {"lowest_optical_vibration_at_Γ_in_cm⁻¹": 28, "highest_vibration_at_Γ_without_the_longitudinal_shift_in_cm⁻¹": 560}, "structure": {"cell": {"a": 6.925, "c": 7.114}, "sites": [["Na", "2a", 0, 0, 0], ["Na", "4d", 0, 0.5, 0.0844], ["P", "2b", 0, 0, 0.5], ["S", "8e", 0.151, 0.1914, 0.3349]], "relaxed_in": "r²SCAN", "starting_structure": "a measured one from the Crystallography Open Database"}, "notes_on_the_results": {"notes": ["Optical vibrations at Γ in cm⁻¹, each with the element that has the largest share of its kinetic energy: 28 (×2, 66% Na), 77 (×2, 74% Na), 78 (89% Na), 94 (84% Na), 98 (×2, 59% S), 99 (56% S), 118 (×2, 63% S), 126 (×2, 62% S), 126 (57% S), 144 (91% S), 154 (×2, 85% Na), 155 (90% Na), 158 (×2, 83% Na), 168 (83% Na), 173 (56% Na), 174 (80% Na), 199 (×2, 74% Na), 201 (×2, 75% Na), 209 (99% S), 211 (98% S), 228 (98% S), 228 (100% S), 271 (88% S), 271 (83% S), 283 (×2, 82% S), 284 (×2, 86% S), 411 (100% S), 412 (100% S), 526 (63% P), 527 (×2, 63% P), 559 (65% P), 560 (×2, 65% P). In a polar crystal these are the transverse frequencies.", "Each element's frequency in cm⁻¹, if one of its atoms moved in every primitive cell, all in step, with the other atoms held, as a root mean square over sites and directions: Na 146, P 449 and S 267. The root mean square of all the frequencies at Γ, with the three acoustic ones as zero, is 262 cm⁻¹."]}, "run_times": {"this_calculation": ["Our DFT code, r²SCAN DFPT Γ-point phonons with their ground state (16 atoms, 48 k-points): 44 s on 16 vCPUs (Intel Xeon)."]}}